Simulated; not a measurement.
{"formula": "AgAu6Ga", "space_group": "P4/mmm", "property": "electric field gradients and quadrupole couplings", "method": {"name": "r²SCAN", "program": "dft", "known_error": "These runs use's own PAW data, which differ from the ground state's."}, "notes": ["The gradients are for atoms at rest. Vzz is the tensor's principal value of largest size. A coupling is the size of eQVzz/h, for the isotope's tabulated quadrupole moment Q (Stone, IAEA, INDC(NDS)-0833, 2021). A site's number counts its element's sites in the structure's order.", "Spin–orbit coupling is left out, which can move the gradients at and beside Au. In our tests it moved some heavy elements' by next to nothing, and Bi's in Bi₂Se₃ by over half."], "caution": "Some of these results are doubtful; see the notes after them.", "values": {"sites": {"Ag": {"Vzz_1e21_V_per_m2": 0.9, "asymmetry": 0.0}, "Au1": {"Vzz_1e21_V_per_m2": -1.49, "asymmetry": 0.0, "Vzz_axis": "along c", "isotope": "197Au", "quadrupole_coupling_size_MHz": 19.7, "highest_NQR_line_MHz": 9.86}, "Au2": {"Vzz_1e21_V_per_m2": -11.4, "asymmetry": 0.0, "Vzz_axis": "along c", "isotope": "197Au", "quadrupole_coupling_size_MHz": 150, "highest_NQR_line_MHz": 75.2}, "Au3": {"Vzz_1e21_V_per_m2": -7.32, "asymmetry": 0.09, "Vzz_axis": "at right angles to c", "isotope": "197Au", "quadrupole_coupling_size_MHz": 96.8, "highest_NQR_line_MHz": 48.5}, "Ga": {"Vzz_1e21_V_per_m2": -0.48, "asymmetry": 0.0, "isotope": "69Ga", "quadrupole_coupling_size_MHz": 1.98, "highest_NQR_line_MHz": 0.992}}}, "structure": {"cell": {"a": 4.119, "c": 8.145}, "sites": [["Ag", "1a", 0, 0, 0], ["Au", "1c", 0.5, 0.5, 0], ["Au", "1d", 0.5, 0.5, 0.5], ["Au", "4i", 0, 0.5, 0.2542], ["Ga", "1b", 0, 0, 0.5]], "relaxed_in": "r²SCAN", "starting_structure": "a calculated one from the Alexandria database"}, "ground_state": {"method": "r²SCAN", "program": "dft", "energy_above_hull_meV_per_atom": 44, "magnetic_order": "none"}, "notes_on_the_results": {"notes": ["By Löwdin's projections in the DFT code, Au1's d orbitals hold 9.78 electrons, and dxy + dx²−y² − (dxz + dyz)/2 − dz² is +0.02, with z along the axis of Vzz; Au2's d orbitals hold 9.71 electrons, and dxy + dx²−y² − (dxz + dyz)/2 − dz² is −0.03, with z along the axis of Vzz; Au3's d orbitals hold 9.74 electrons, and dxy + dx²−y² − (dxz + dyz)/2 − dz² is −0.01, with z along the axis of Vzz. These counts move charge from anions to cations, so they compare only between sites with like neighbours, and to about 0.03 electron. A positive imbalance makes Vzz more positive, but uneven p orbitals, which aren't counted, often outweigh it.", "The gradient at Au1, Au2 and Au3 is less sure than the known error says. Those of linear gold(I) were 11 to 38% too small, and those of square-planar gold(III) up to 1.9 mm/s off, most of all where the measured one is near zero.", "At Ag and Ga, a coarser mesh of k-points may change the gradient by up to a quarter, or by 0.04 × 10²¹ V/m² where it is small."]}, "run_times": {"this_property": ["r²SCAN single point with electric field gradients (8 atoms, 2,744 k-points): 46 s on 4 vCPUs (Intel Xeon).", "r²SCAN single point with electric field gradients on a coarser k-mesh as a check (8 atoms, 1,352 k-points): 50 s on 4 vCPUs (Intel Xeon).", "r²SCAN single point (8 atoms, 648 k-points): 48 s on 4 vCPUs (Intel Xeon).", "Together these used 9.6 vCPU-minutes."]}}